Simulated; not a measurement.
{"formula": "VOCl", "space_group": "Pmmn", "property": "magnetic ground state among collinear orders", "method": {"name": "r²SCAN+U+rVV10 (U = 1 eV on V)", "program": "dft", "known_error": "On oxides and halides with a U in our tests, it told rightly whether a magnet has a net moment or is an antiferromagnet in 158 of 184, missed measured ordered moments by 0.3 μB on average, and gave an order to 10 of 11 that really have none. Its competing phases and elements may have used one too. Put on one zero, their energies agreed within 0.13 meV per atom in nine of ten, but about one magnetic run in fifty ended in another state."}, "notes": ["The moments are spins alone, and a site's is that within a sphere whose radius is about 0.4 of its atom's shortest bond.", "In our tests on oxides, the gap in r²SCAN with a U missed measured ones by 0.5 eV on average, and was about as often too wide as too narrow."], "caution": "Some of these results are doubtful; see the notes after them.", "structure": {"origin_choice": 2, "cell": {"a": 3.31, "b": 3.753, "c": 7.917}, "sites": [["V", "2a", 0.25, 0.25, 0.1166], ["O", "2b", 0.25, 0.75, 0.0457], ["Cl", "2b", 0.25, 0.75, 0.6687]], "relaxed_in": "r²SCAN+U+rVV10 (U = 1 eV on V)", "starting_structure": "a measured one from the Crystallography Open Database"}, "values": {"magnetic_order": "antiferromagnetic", "kind_of_order_is_decided_in_this_method": true, "net_moment_μB_per_formula_unit": 0.0, "site_moments_μB": {"V": [1.51, -1.51]}, "list_of_orders": [{"order": "the ground state's order (spins opposed in half of the V–V pairs at 3.11 Å, all at 3.33 Å, all at 3.75 Å and half at 6.56 Å)", "energy_meV_per_magnetic_atom": -10.4}, {"order": "spins opposed in half of the V–V pairs at 3.11 Å, none at 3.33 Å, all at 3.75 Å and half at 6.56 Å", "energy_meV_per_magnetic_atom": -5.3}, {"order": "parallel spins", "energy_meV_per_magnetic_atom": 0}, {"order": "spins opposed in none of the V–V pairs at 3.11 Å, none at 3.33 Å, none at 3.75 Å and all at 6.56 Å", "energy_meV_per_magnetic_atom": 0.1}]}, "measured": ["The measured magnetic order is antiferromagnetic, doubling all three axes, at 2 K, by neutron diffraction, on a powder (Komarek et al., arXiv:0902.0544, 2009).", "The measured ordered moment of its V atoms is about 1.3 μB, at 2 K, by neutron diffraction, on a powder (Komarek et al., arXiv:0902.0544, 2009).", "A real order can be non-collinear, or repeat over a longer distance than any of the few arrangements that are calculated.", "An ordered moment that is measured by neutrons includes the orbital part, and in an antiferromagnet is lowered by zero-point fluctuations of the spins, while a calculated one is the spin within a sphere."], "ground_state": {"method": "r²SCAN+U+rVV10", "program": "dft", "energy_above_hull_meV_per_atom": 0}, "notes_on_the_results": {"notes": ["By their coarse meshes of k-points, the list's energies can be several meV off.", "Spins are opposed in half of the V–V pairs at 3.11 Å and in all at 3.31 Å. The spins form alternating (110) layers, 2.5 Å apart. The pairs that O bridges at over 140° are V–O–V at 3.75 Å (147°), all opposed.", "This is the lowest state found from eight collinear starts. The list's distances and energies, per V, are from rougher runs with fewer k-points, on the structure relaxed from parallel spins. With the two compared states relaxed and with the full k-points, this state lies 12.7 meV per V below parallel spins. The list leaves out further states, from +1.8 up.", "In its magnetic order, a distortion strains the crystal by up to 0.3%, which is averaged out in the structure that is given.", "The electrons with a U may settle in several states, and this is the lowest that a search found in this cell."]}}